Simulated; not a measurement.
{"formula": "YInO3", "space_group": "P6_3cm", "property": "phonon spectrum", "method": {"name": "harmonic phonons by finite displacements in r²SCAN", "program": "The DFT code for the forces and phonopy 4.13 for the interpolation, with our own scripts for the force constants and sums", "known_error": "In our tests of r²SCAN on insulators without moments, the highest optical frequency at Γ, without any longitudinal shift, was typically 1.3% from the measured one (91 crystals) and the entropy at 298 K 1.2% (62), with nine in ten within about 6 and 4%, but one soft polar mode was 30% too low."}, "notes": ["The force constants are from frozen waves at 4 distinct wavevectors, on a superlattice that is at least 12 Å across.", "The LO–TO splitting is from Born charges and ε∞ found by perturbation theory with r²SCAN.", "The optical frequencies at Γ are without the shift of the longitudinal modes.", "The sums over the modes are given whether or not the crystal survives to each temperature, and leave out anharmonicity and thermal expansion.", "An instability between the calculated wavevectors could be missed, as could a weak one to a uniform strain.", "The Debye temperature is that of a Debye spectrum with the same mean frequency, and can lie far from the usual one, which rests on the sound waves.", "The dispersion's lines are in the reciprocal axes of the conventional cell, and run from Γ up to the wave that doubles the primitive cell. A point with * is interpolated, which is least sure for the lowest branches, and can make a real mode imaginary. At ζ = 0 the longitudinal modes have their shift for that direction.", "The remaining notes are on the crystal's structure and ground state.", "The gap in r²SCAN is typically 20 to 30% too narrow, by our tests."], "caution": "The crystal's structure or ground state is in some doubt; see the notes after the results.", "structure": {"cell": {"a": 6.288, "c": 12.27}, "sites": [["Y", "2a", 0, 0, 0], ["Y", "4b", "1/3", "2/3", 0.0356], ["In", "6c", 0.3334, 0, 0.2702], ["O", "2a", 0, 0, 0.3022], ["O", "4b", "1/3", "2/3", 0.2422], ["O", "6c", 0.3059, 0, 0.0991], ["O", "6c", 0.3622, 0, 0.4397]], "relaxed_in": "r²SCAN", "starting_structure": "a measured one from the Crystallography Open Database"}, "values": {"has_imaginary_modes": false, "highest_frequency_cm-1": 650, "optical_frequencies_at_gamma_cm-1": [76, 76, 88, 88, 110, 110, 123, 133, 134, 144, 144, 145, 145, 152, 152, 153, 153, 157, 157, 189, 190, 207, 214, 214, 214, 217, 217, 217, 222, 233, 233, 233, 238, 238, 248, 262, 280, 286, 286, 286, 286, 318, 318, 319, 324, 326, 326, 329, 355, 355, 361, 361, 364, 375, 375, 375, 375, 379, 408, 422, 422, 425, 425, 445, 476, 480, 482, 483, 483, 487, 487, 518, 518, 520, 520, 547, 550, 550, 551, 551, 597, 597, 598, 598, 605, 621, 640], "highest_longitudinal_frequency_at_gamma_cm-1": 650, "frequencies_at_zone_boundary_cm-1": {"A": [45, 45, 45, 45, 90, 90, 104, 104, 104, 104, 128, 128, 145, 145, 145, 145, 145, 145, 153, 153, 153, 153, 206, 206, 211, 211, 214, 214, 214, 214, 236, 236, 236, 236, 236, 236, 242, 242, 258, 258, 286, 286, 286, 286, 325, 325, 325, 325, 348, 348, 348, 348, 353, 353, 353, 353, 374, 374, 374, 374, 406, 406, 427, 427, 427, 427, 477, 477, 479, 479, 485, 485, 485, 485, 518, 518, 518, 518, 551, 551, 551, 551, 597, 597, 597, 597, 612, 612, 646, 646], "M": [87, 89, 89, 94, 99, 104, 107, 108, 122, 122, 127, 128, 128, 137, 138, 141, 145, 149, 152, 155, 161, 166, 167, 167, 191, 197, 198, 202, 210, 212, 220, 221, 226, 229, 245, 257, 258, 261, 270, 284, 286, 294, 299, 302, 304, 310, 312, 316, 319, 321, 341, 342, 345, 347, 352, 358, 361, 372, 375, 375, 410, 415, 422, 425, 434, 453, 471, 473, 475, 482, 490, 491, 494, 502, 504, 509, 524, 534, 547, 556, 560, 566, 587, 588, 602, 606, 609, 611, 616, 620], "L": [94, 94, 95, 95, 95, 95, 103, 103, 105, 105, 131, 131, 142, 142, 144, 144, 152, 152, 157, 157, 164, 164, 171, 171, 185, 185, 190, 190, 214, 214, 217, 217, 229, 229, 246, 246, 273, 273, 276, 276, 286, 286, 297, 297, 311, 311, 316, 316, 331, 331, 337, 337, 349, 349, 352, 352, 360, 360, 372, 372, 420, 420, 425, 425, 434, 434, 475, 475, 481, 481, 492, 492, 501, 501, 502, 502, 511, 511, 558, 558, 579, 579, 579, 579, 604, 604, 612, 612, 616, 616]}, "dispersion_cm-1": {"(ζ, 0, 0)": {"ζ = 0": [0, 0, 0, 76, 76, 88, 88, 110, 110, 123, 133, 134, 144, 144, 145, 145, 152, 152, 153, 154, 157, 157, 189, 190, 207, 214, 214, 214, 217, 217, 217, 222, 233, 233, 233, 238, 238, 248, 262, 280, 286, 286, 286, 318, 318, 319, 324, 326, 326, 329, 355, 355, 357, 361, 364, 369, 375, 375, 375, 379, 408, 420, 422, 422, 425, 429, 445, 476, 480, 482, 483, 487, 487, 517, 518, 518, 520, 547, 550, 550, 551, 551, 597, 597, 598, 598, 599, 605, 621, 640], "ζ = 1/4*": [48, 51, 84, 92, 100, 102, 104, 119, 121, 121, 124, 124, 129, 131, 136, 138, 138, 145, 152, 160, 173, 176, 178, 185, 189, 191, 194, 202, 208, 217, 217, 223, 231, 240, 244, 248, 254, 262, 266, 275, 276, 290, 291, 311, 313, 315, 319, 322, 324, 327, 345, 348, 350, 357, 359, 364, 365, 373, 375, 378, 409, 417, 420, 422, 436, 450, 456, 466, 472, 486, 489, 491, 494, 509, 509, 516, 517, 543, 548, 552, 555, 563, 581, 597, 599, 601, 602, 613, 623, 630], "ζ = 1/2": [87, 89, 89, 94, 99, 104, 107, 108, 122, 122, 127, 128, 128, 137, 138, 141, 145, 149, 152, 155, 161, 166, 167, 167, 191, 197, 198, 202, 210, 212, 220, 221, 226, 229, 245, 257, 258, 261, 270, 284, 286, 294, 299, 302, 304, 310, 312, 316, 319, 321, 341, 342, 345, 347, 352, 358, 361, 372, 375, 375, 410, 415, 422, 425, 434, 453, 471, 473, 475, 482, 490, 491, 494, 502, 504, 509, 524, 534, 547, 556, 560, 566, 587, 588, 602, 606, 609, 611, 616, 620]}, "(ζ, ζ, 0)": {"ζ = 0": [0, 0, 0, 76, 76, 88, 88, 110, 110, 123, 133, 134, 144, 144, 145, 145, 152, 152, 153, 154, 157, 157, 189, 190, 207, 214, 214, 214, 217, 217, 217, 222, 233, 233, 233, 238, 238, 248, 262, 280, 286, 286, 286, 318, 318, 319, 324, 326, 326, 329, 355, 355, 357, 361, 364, 369, 375, 375, 375, 379, 408, 420, 422, 422, 425, 429, 445, 476, 480, 482, 483, 487, 487, 517, 518, 518, 520, 547, 550, 550, 551, 551, 597, 597, 598, 598, 599, 605, 621, 640], "ζ = 1/3*": [82, 86, 86, 94, 95, 95, 111, 111, 112, 125, 125, 130, 135, 135, 140, 141, 141, 145, 145, 146, 146, 184, 185, 185, 192, 192, 198, 206, 206, 220, 223, 223, 234, 234, 239, 242, 260, 260, 269, 288, 288, 299, 299, 304, 304, 304, 304, 310, 315, 315, 336, 348, 348, 351, 357, 364, 364, 368, 369, 369, 414, 417, 417, 432, 432, 435, 470, 470, 479, 488, 488, 499, 499, 505, 508, 513, 513, 522, 552, 554, 554, 577, 583, 583, 607, 607, 609, 611, 611, 621], "ζ = 1/2": [87, 89, 89, 94, 99, 104, 107, 108, 122, 122, 127, 128, 128, 137, 138, 141, 145, 149, 152, 155, 161, 166, 167, 167, 191, 197, 198, 202, 210, 212, 220, 221, 226, 229, 245, 257, 258, 261, 270, 284, 286, 294, 299, 302, 304, 310, 312, 316, 319, 321, 341, 342, 345, 347, 352, 358, 361, 372, 375, 375, 410, 415, 422, 425, 434, 453, 471, 473, 475, 482, 490, 491, 494, 502, 504, 509, 524, 534, 547, 556, 560, 566, 587, 588, 602, 606, 609, 611, 616, 620]}, "(0, 0, ζ)": {"ζ = 0": [0, 0, 0, 76, 76, 88, 88, 110, 110, 123, 133, 134, 144, 144, 145, 145, 152, 152, 153, 153, 157, 160, 189, 190, 207, 214, 214, 217, 217, 217, 222, 227, 233, 233, 233, 238, 238, 262, 267, 280, 286, 286, 286, 286, 318, 318, 319, 324, 326, 326, 355, 355, 361, 361, 364, 368, 375, 375, 375, 375, 402, 408, 422, 422, 425, 425, 474, 476, 480, 482, 483, 483, 487, 487, 518, 518, 520, 520, 550, 550, 551, 551, 597, 597, 598, 598, 604, 621, 640, 650], "ζ = 1/4*": [23, 23, 46, 64, 64, 96, 96, 109, 109, 124, 130, 132, 137, 144, 144, 145, 145, 152, 152, 153, 153, 155, 195, 205, 209, 214, 214, 214, 216, 216, 225, 232, 235, 235, 235, 238, 238, 254, 262, 271, 286, 286, 286, 286, 320, 320, 326, 326, 330, 332, 353, 353, 358, 358, 360, 362, 374, 374, 375, 375, 403, 408, 425, 425, 426, 426, 475, 477, 479, 481, 483, 483, 487, 487, 518, 518, 519, 519, 550, 550, 551, 551, 597, 597, 598, 598, 607, 618, 643, 649], "ζ = 1/2": [45, 45, 45, 45, 90, 90, 104, 104, 104, 104, 128, 128, 145, 145, 145, 145, 145, 145, 153, 153, 153, 153, 206, 206, 211, 211, 214, 214, 214, 214, 236, 236, 236, 236, 236, 236, 242, 242, 258, 258, 286, 286, 286, 286, 325, 325, 325, 325, 348, 348, 348, 348, 353, 353, 353, 353, 374, 374, 374, 374, 406, 406, 427, 427, 427, 427, 477, 477, 479, 479, 485, 485, 485, 485, 518, 518, 518, 518, 551, 551, 551, 551, 597, 597, 597, 597, 612, 612, 646, 646]}}, "density_of_states": {"bin_width_cm-1": 40, "percent_of_modes": [0, 2, 8, 12, 7, 9, 7, 8, 9, 5, 6, 4, 10, 3, 4, 6, 0]}, "mean_frequency_cm-1": 322, "mean_frequency_by_element_cm-1": {"Y": 185, "In": 180, "O": 414}, "debye_temperature_of_the_mean_frequency_K": 617, "widest_gap_cm-1": 23, "branch_groups": [{"branches": 60, "range_cm-1": [0, 379], "kinetic_energy_percent": {"O": 42, "Y": 29, "In": 28}}, {"branches": 30, "range_cm-1": [402, 650], "kinetic_energy_percent": {"O": 95}}], "zero_point_energy_meV_per_atom": 59.8, "vibrational_free_energy_meV_per_atom": {"50 K": 60, "100 K": 58, "200 K": 49, "298 K": 31, "600 K": -60, "1000 K": -237}, "vibrational_entropy_J_per_K_mol_atoms": {"50 K": 1.2, "100 K": 4.9, "200 K": 13.4, "298 K": 20.6, "600 K": 36.1, "1000 K": 48.3}, "isochoric_heat_capacity_J_per_K_mol_atoms": {"50 K": 2.9, "100 K": 8.4, "200 K": 16.2, "298 K": 20.0, "600 K": 23.5, "1000 K": 24.4}, "isochoric_specific_heat_at_298_K_J_per_g_K": 0.397, "mean_on_site_force_constant_N_per_m": {"Y": 211, "In": 300, "O": 178}, "rms_displacement_along_one_axis_at_298_K_Å": {"Y": 0.065, "In": 0.065, "O": 0.077}, "rms_displacement_along_one_axis_at_0_K_Å": {"Y": 0.035, "In": 0.033, "O": 0.055}, "rms_displacement_by_axis_at_298_K_Å": {"Y": {"c": 0.068, "perpendicular to c": 0.063}, "In": {"c": 0.059, "perpendicular to c": 0.068}, "O": {"c": 0.075, "perpendicular to c": 0.078}}}, "measured": ["Measured: highest zone-centre phonon 611 cm⁻¹ (powder, 295 K, Raman)."], "ground_state": {"method": "r²SCAN", "program": "dft", "energy_above_hull_meV_per_atom": 4, "magnetic_order": "none"}, "notes_on_the_results": {"notes": ["The zone's boundary is listed only where a wave doubles the cell. The softest mode there has 48% of its kinetic energy on In, 35% on Y and 17% on O, and moves the atoms mostly perpendicular to c.", "The remaining notes are on the crystal's structure and ground state.", "Learned potentials relaxed some other structures of this formula and put them higher, and DFT didn't calculate them, so one may still be lower."]}, "run_times": {"this_property": ["r²SCAN single point, 81 runs: from 25 s (30 atoms, 144 k-points) to 4.7 min (60 atoms, 72 k-points) on 16 vCPUs, summing to 1.9 h.", "r²SCAN DFPT permittivity and Born charges with their ground state (30 atoms, 75 k-points, further k-points of its own for the field's response): 63 s on 4 vCPUs (AMD EPYC 9R45).", "phonopy, phonon spectrum and thermal properties from given force constants (30 atoms): 4 s on 4 vCPUs (AMD EPYC).", "phonopy, phonon density of states from given force constants (30 atoms): 3 s on 4 vCPUs (AMD EPYC).", "phonopy, phonon dispersion from given force constants (30 atoms): 2 s on 4 vCPUs (AMD EPYC).", "Together these used 31 vCPU-hours."]}}